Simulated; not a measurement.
{"series": "ZrO2 with 4 X on cation sites and 4 Ta on cation sites, in a cell of 32 formula units, stress-free", "what_changes": "the element X", "about": "These values are gathered from the members' own records, and the series may have further members that aren't given here. A pair of members is compared in the methods that have both. The methods disagree on it if two put it in opposite orders, each by more than any stated margin, and it's otherwise too close to tell if one is within that margin. Signs are counted likewise. A percentage is null where the mean size is within the margin. Agreement between methods doesn't show that they're right.", "quantities": [{"quantity": "the monoclinic (P2₁/c) phase's energy over the polar phase's, in meV per formula unit", "methods_and_checks": ["DFT, from structures that the learned potential PET-MAD proposed. Each semilocal functional has its own relaxations, and any other method is a single point on those of r²SCAN+rVV10. The nearest checks against measurements follow, for r²SCAN+rVV10. The tetragonal phase's energy over the monoclinic's at 0 K, against the heats of that change in hot HfO2 and ZrO2: 28% too high on 2 values (mark 30%); the change is 98% off. This missed our marks. Whether the dopants with which one lab found a high remanent polarisation (Y, La, Sr, Ba, Nd, Sm and Er) favour polar over monoclinic HfO2, at 6.25%, more than those with a low one (Al, Ga, In, Mg, Co and Ni): 42 of 42 pairs go the right way. This met our marks. The order within either group wasn't tested. Which way HfO2's phases move with more Y, Sr, Ba, Mg or Ce, against experiment: 5 of 6 go the right way. This met our marks. The wrong one is Mg's."], "members": [{"member": "Al", "r²SCAN+rVV10": -43.1, "r²SCAN": -51.4, "PBEsol": -58.9, "LDA": -52.2, "HSE06": -61.9}, {"member": "Ga", "note": "The polar phase isn't kept in r²SCAN.", "r²SCAN+rVV10": -36.1, "PBEsol": -51.2, "LDA": -42.6, "HSE06": -59.3}, {"member": "In", "r²SCAN+rVV10": -23.6, "r²SCAN": -38.8, "PBEsol": -40.9, "LDA": -28.9, "HSE06": -49.6}, {"member": "Sc", "r²SCAN+rVV10": -36.3, "r²SCAN": -51.7, "PBEsol": -54.5, "LDA": -42.4, "HSE06": -62.7}, {"member": "Y", "r²SCAN+rVV10": -17.7, "r²SCAN": -32.5, "LDA": -24.1, "HSE06": -42.6}, {"member": "La", "note": "Its own record lists a doubt. The cell that is listed as the polar phase is strongly distorted, and lies 39% of the way to the tetragonal phase.", "r²SCAN": 10.3, "PBEsol": -5.9, "LDA": 5.5, "HSE06": 3.2}, {"member": "Gd", "r²SCAN+rVV10": -12.2, "r²SCAN": -26.2, "PBEsol": -31.3, "LDA": -19.0, "HSE06": -35.5}, {"member": "Lu", "r²SCAN+rVV10": -24.5, "r²SCAN": -39.8, "PBEsol": -43.1, "LDA": -31.1, "HSE06": -49.2}]}, {"quantity": "the tetragonal (P4₂/nmc) phase's energy over the polar phase's, in meV per formula unit", "methods_and_checks": ["DFT, from structures that the learned potential PET-MAD proposed. Each semilocal functional has its own relaxations, and any other method is a single point on those of r²SCAN+rVV10. The nearest checks against measurements follow, for r²SCAN+rVV10. The tetragonal phase's energy over the monoclinic's at 0 K, against the heats of that change in hot HfO2 and ZrO2: 28% too high on 2 values (mark 30%); the change is 98% off. This missed our marks. Whether the dopants with which one lab found a high remanent polarisation (Y, La, Sr, Ba, Nd, Sm and Er) favour polar over monoclinic HfO2, at 6.25%, more than those with a low one (Al, Ga, In, Mg, Co and Ni): 42 of 42 pairs go the right way. This met our marks. The order within either group wasn't tested. Which way HfO2's phases move with more Y, Sr, Ba, Mg or Ce, against experiment: 5 of 6 go the right way. This met our marks. The wrong one is Mg's."], "members": [{"member": "Al", "note": "Its own record lists a doubt. The cell that is listed as tetragonal is so only on average. It has distorted with the cell's own period, and only 50% of the Hf and Zr that could have eight bonds keep them. An undistorted tetragonal phase would lie higher. In r²SCAN, the tetragonal phase relaxed to a structure nearer to the Pbcn phase.", "r²SCAN+rVV10": -22.7, "PBEsol": -17.7, "LDA": -25.3, "HSE06": -17.8}, {"member": "Ga", "note": "The polar phase isn't kept in r²SCAN. Its own record lists a doubt. Of the Hf and Zr that could have eight bonds in the tetragonal cell, fewer keep them in r²SCAN (46%) than in r²SCAN+rVV10 (79%). So that cell has distorted there, and part of the difference between the functionals is one of structure.", "r²SCAN+rVV10": -20.2, "PBEsol": -16.7, "LDA": -25.0, "HSE06": -15.5}, {"member": "In", "note": "Its own record lists a doubt. Of the Hf and Zr that could have eight bonds in the tetragonal cell, fewer keep them in r²SCAN (67%) than in r²SCAN+rVV10 (100%). So that cell has distorted there, and part of the difference between the functionals is one of structure.", "r²SCAN+rVV10": 27.9, "PBEsol": 27.0, "LDA": 23.5, "HSE06": 26.0}, {"member": "Sc", "note": "Its own record lists a doubt. In r²SCAN, the tetragonal phase distorted past our own limits for counting it as that phase.", "r²SCAN+rVV10": 34.5, "PBEsol": 34.9, "LDA": 26.6, "HSE06": 35.4}, {"member": "Y", "r²SCAN+rVV10": -11.7, "r²SCAN": -9.7, "PBEsol": -7.9, "LDA": -19.0, "HSE06": -7.0}, {"member": "La", "note": "Its own record lists a doubt. The cell that is listed as the polar phase is strongly distorted, and lies 39% of the way to the tetragonal phase.", "r²SCAN": -27.2, "PBEsol": -34.8, "HSE06": -24.8}, {"member": "Gd", "r²SCAN+rVV10": -20.3, "r²SCAN": -18.4, "PBEsol": -16.0, "LDA": -26.4, "HSE06": -17.0}, {"member": "Lu", "r²SCAN+rVV10": 4.4, "r²SCAN": 5.7, "PBEsol": 7.3, "LDA": -1.9, "HSE06": 5.4}]}, {"quantity": "the polar phase's gap, in eV", "methods_and_checks": ["DFT, from structures that the learned potential PET-MAD proposed. Each semilocal functional has its own relaxations, and any other method is a single point on those of r²SCAN+rVV10. The gap counts a defect's level. The nearest checks against measurements follow. The HSE06 gap, against a film of Hf0.5Zr0.5O2: 6% too high on 1 value (mark 10%). This met our marks."], "members": [{"member": "Al", "r²SCAN+rVV10": 4.07, "r²SCAN": 4.12, "PBEsol": 3.57, "LDA": 3.49, "HSE06": 5.2}, {"member": "Ga", "note": "The polar phase isn't kept in r²SCAN.", "r²SCAN+rVV10": 4.03, "PBEsol": 3.5, "LDA": 3.47, "HSE06": 5.16}, {"member": "In", "r²SCAN+rVV10": 4.08, "r²SCAN": 4.09, "PBEsol": 3.56, "LDA": 3.56, "HSE06": 5.2}, {"member": "Sc", "r²SCAN+rVV10": 4.05, "r²SCAN": 4.07, "PBEsol": 3.55, "LDA": 3.54, "HSE06": 5.16}, {"member": "Y", "r²SCAN+rVV10": 4.08, "r²SCAN": 4.1, "PBEsol": 3.57, "LDA": 3.56, "HSE06": 5.19}, {"member": "La", "note": "Its own record lists a doubt. The cell that is listed as the polar phase is strongly distorted, and lies 39% of the way to the tetragonal phase.", "r²SCAN+rVV10": 4.11, "r²SCAN": 4.19, "PBEsol": 3.63, "LDA": 3.43, "HSE06": 5.23}, {"member": "Gd", "r²SCAN+rVV10": 4.07, "r²SCAN": 4.1, "PBEsol": 3.57, "LDA": 3.56, "HSE06": 5.19}, {"member": "Lu", "r²SCAN+rVV10": 4.0, "r²SCAN": 4.03, "PBEsol": 3.52, "LDA": 3.49, "HSE06": 5.17}], "agreement": {"margin": 0.03, "all methods": {"on_each_member's_sign": {"agree": 8, "disagree": 0}, "on_each_pair's_order": {"agree": 1, "disagree": 8, "too_close_to_tell": 19}}, "PBEsol against r²SCAN+rVV10": {"on_each_member's_sign": {"agree": 8, "disagree": 0}, "on_each_pair's_order": {"agree": 13, "disagree": 0, "too_close_to_tell": 15}, "mean_difference": -0.503, "mean_absolute_difference_as_percent_of_the_mean_size": 12.4, "mean_absolute_difference_in_changes_between_members_as_percent_of_their_mean_size": 52.3}, "LDA against r²SCAN+rVV10": {"on_each_member's_sign": {"agree": 8, "disagree": 0}, "on_each_pair's_order": {"agree": 7, "disagree": 5, "too_close_to_tell": 16}, "mean_difference": -0.549, "mean_absolute_difference_as_percent_of_the_mean_size": 13.5, "mean_absolute_difference_in_changes_between_members_as_percent_of_their_mean_size": 152.3}, "HSE06 against r²SCAN+rVV10": {"on_each_member's_sign": {"agree": 8, "disagree": 0}, "on_each_pair's_order": {"agree": 6, "disagree": 0, "too_close_to_tell": 22}, "mean_difference": 1.13, "mean_absolute_difference_as_percent_of_the_mean_size": 27.7, "mean_absolute_difference_in_changes_between_members_as_percent_of_their_mean_size": 49.5}, "r²SCAN against r²SCAN+rVV10": {"on_each_member's_sign": {"agree": 7, "disagree": 0}, "on_each_pair's_order": {"agree": 9, "disagree": 0, "too_close_to_tell": 12}, "mean_difference": 0.0343, "mean_absolute_difference_as_percent_of_the_mean_size": 0.8, "mean_absolute_difference_in_changes_between_members_as_percent_of_their_mean_size": 70.0}}}, {"quantity": "the barrier to uniform reversal by the tetragonal structure, in meV per formula unit", "methods_and_checks": ["DFT, from structures that the learned potential PET-MAD proposed. Each semilocal functional has its own relaxations, and any other method is a single point on those of r²SCAN+rVV10. A barrier is its top over the starting state, so it leaves out the larger climb from any lower structure on the way. Barriers have no measured values. The nearest checks against measurements follow, for r²SCAN+rVV10. The steepest slope of a uniform reversal's energy against its polarisation, on the route where it's least, against the coercive fields along c of (111) HfO2 films with Ce, Y or Zr: 7.7 times as large on 5 values (mark 50%). This missed our marks. Films switch by nuclei and moving walls."], "members": [{"member": "Al", "note": "No value, as the reversed state relaxed to a structure nearer to the tetragonal phase."}, {"member": "Ga", "note": "No value, as the reversed state distorted past our own limits for counting it as that phase, or changed its variant."}, {"member": "In", "r²SCAN": 42.1, "PBEsol": 43.9, "LDA": 44.4, "HSE06": 43.1}, {"member": "Sc", "r²SCAN+rVV10": 51.9, "r²SCAN": 48.4, "PBEsol": 51.0, "LDA": 49.6, "HSE06": 50.5}, {"member": "Y", "r²SCAN+rVV10": 30.6, "r²SCAN": 27.9, "PBEsol": 31.5, "LDA": 30.4, "HSE06": 28.8}, {"member": "La", "note": "Its own record lists a doubt. The cell that is listed as the polar phase is strongly distorted, and lies 39% of the way to the tetragonal phase.", "r²SCAN": 23.1, "PBEsol": 13.1, "LDA": 13.2, "HSE06": 25.9}, {"member": "Gd", "r²SCAN+rVV10": 26.3, "r²SCAN": 22.7, "PBEsol": 27.4, "LDA": 27.0, "HSE06": 23.1}, {"member": "Lu", "r²SCAN+rVV10": 40.1, "r²SCAN": 37.0, "PBEsol": 40.5, "LDA": 40.1, "HSE06": 36.8}]}, {"quantity": "the barrier to uniform reversal across the cation planes, in meV per formula unit", "methods_and_checks": ["DFT, from structures that the learned potential PET-MAD proposed. Each semilocal functional has its own relaxations, and any other method is a single point on those of r²SCAN+rVV10. A barrier is its top over the starting state, so it leaves out the larger climb from any lower structure on the way. Barriers have no measured values. The nearest checks against measurements follow, for r²SCAN+rVV10. The steepest slope of a uniform reversal's energy against its polarisation, on the route where it's least, against the coercive fields along c of (111) HfO2 films with Ce, Y or Zr: 7.7 times as large on 5 values (mark 50%). This missed our marks. Films switch by nuclei and moving walls."], "members": [{"member": "Al", "note": "No value, as the reversed state relaxed to a structure nearer to the tetragonal phase."}, {"member": "Ga", "note": "No value, as the reversed state relaxed to a structure nearer to the tetragonal phase."}, {"member": "In", "r²SCAN+rVV10": 126.7, "r²SCAN": 138.6, "PBEsol": 129.3, "LDA": 125.9, "HSE06": 157.2}, {"member": "Sc", "r²SCAN+rVV10": 127.3, "r²SCAN": 138.5, "PBEsol": 129.7, "LDA": 126.9, "HSE06": 158.0}, {"member": "Y", "r²SCAN+rVV10": 124.4, "r²SCAN": 135.7, "PBEsol": 127.9, "LDA": 126.3, "HSE06": 155.0}, {"member": "La", "note": "No value, as the reversed state relaxed to a structure nearer to the tetragonal phase."}, {"member": "Gd", "r²SCAN+rVV10": 116.9, "r²SCAN": 128.2, "PBEsol": 120.4, "LDA": 119.0, "HSE06": 146.4}, {"member": "Lu", "r²SCAN+rVV10": 130.5, "r²SCAN": 142.1, "PBEsol": 134.4, "LDA": 132.8, "HSE06": 160.9}], "agreement": {"margin": 2.0, "all methods": {"on_each_member's_sign": {"agree": 5, "disagree": 0}, "on_each_pair's_order": {"agree": 7, "disagree": 0, "too_close_to_tell": 3}}, "r²SCAN against r²SCAN+rVV10": {"on_each_member's_sign": {"agree": 5, "disagree": 0}, "on_each_pair's_order": {"agree": 9, "disagree": 0, "too_close_to_tell": 1}, "mean_difference": 11.5, "mean_absolute_difference_as_percent_of_the_mean_size": 9.2, "mean_absolute_difference_in_changes_between_members_as_percent_of_their_mean_size": 5.6}, "PBEsol against r²SCAN+rVV10": {"on_each_member's_sign": {"agree": 5, "disagree": 0}, "on_each_pair's_order": {"agree": 7, "disagree": 0, "too_close_to_tell": 3}, "mean_difference": 3.18, "mean_absolute_difference_as_percent_of_the_mean_size": 2.5, "mean_absolute_difference_in_changes_between_members_as_percent_of_their_mean_size": 13.0}, "LDA against r²SCAN+rVV10": {"on_each_member's_sign": {"agree": 5, "disagree": 0}, "on_each_pair's_order": {"agree": 7, "disagree": 0, "too_close_to_tell": 3}, "mean_difference": 1.02, "mean_absolute_difference_in_changes_between_members_as_percent_of_their_mean_size": 28.9}, "HSE06 against r²SCAN+rVV10": {"on_each_member's_sign": {"agree": 5, "disagree": 0}, "on_each_pair's_order": {"agree": 9, "disagree": 0, "too_close_to_tell": 1}, "mean_difference": 30.3, "mean_absolute_difference_as_percent_of_the_mean_size": 24.2, "mean_absolute_difference_in_changes_between_members_as_percent_of_their_mean_size": 8.6}}}, {"quantity": "the barrier on the lowest free path found, in meV per formula unit", "methods_and_checks": ["DFT, from structures that the learned potential PET-MAD proposed. Each semilocal functional has its own relaxations, and any other method is a single point on those of r²SCAN+rVV10. A barrier is its top over the starting state, so it leaves out the larger climb from any lower structure on the way. On a free path the rows of atoms needn't reverse in step, so its barrier depends on the cell's size. The main method is r²SCAN+rVV10. The other methods have only the saddle that is highest in the main one. Barriers have no measured values. The nearest checks against measurements follow, for r²SCAN+rVV10. The steepest slope of a uniform reversal's energy against its polarisation, on the route where it's least, against the coercive fields along c of (111) HfO2 films with Ce, Y or Zr: 7.7 times as large on 5 values (mark 50%). This missed our marks. Films switch by nuclei and moving walls."], "members": [{"member": "Al", "note": "Not every route had a reversed state to search towards. Its own record lists a doubt. In r²SCAN no saddle was found near the free path's top, so it has no value there. The structure found as the free path's top lies no higher than an end of its path in LDA (6.1 meV per formula unit) and HSE06 (-2.0 meV per formula unit), so it's no top there, and isn't given as a barrier.", "r²SCAN+rVV10": 3.5, "PBEsol": 6.6}, {"member": "Ga", "note": "No value, for a reason that its own record gives."}, {"member": "In", "r²SCAN+rVV10": 36.2, "r²SCAN": 27.3, "PBEsol": 36.2, "LDA": 34.5, "HSE06": 28.9}, {"member": "Sc", "note": "Its own record lists a doubt. The free path's top lies at 1.95 eV a cell in PET-MAD and 1.27 in r²SCAN+rVV10, where an atom has moved 0.63 Å from the path. So the search is a poor guide here, and it wasn't tested that this saddle still joins the two states.", "r²SCAN+rVV10": 39.6, "r²SCAN": 41.5, "PBEsol": 38.2, "LDA": 39.1}, {"member": "Y", "r²SCAN+rVV10": 17.8, "r²SCAN": 14.6, "PBEsol": 20.2, "HSE06": 14.3}, {"member": "La", "note": "Not every route had a reversed state to search towards. Its own record lists a doubt. The cell that is listed as the polar phase is strongly distorted, and lies 39% of the way to the tetragonal phase. In LDA no saddle was found near the free path's top, so it has no value there. The structure found as the free path's top lies no higher than an end of its path in r²SCAN (1.3 meV per formula unit) and HSE06 (-0.9 meV per formula unit), so it's no top there, and isn't given as a barrier.", "PBEsol": 1.5}, {"member": "Gd", "note": "Its own record lists a doubt. On the free path HSE06 has only a point at the r²SCAN+rVV10 top, and is much lower there. Its own top may lie elsewhere on that path and be higher. The free path's top lies at 0.68 eV a cell in PET-MAD and 0.36 in r²SCAN+rVV10, where an atom has moved 0.41 Å from the path. So the search is a poor guide here, and it wasn't tested that this saddle still joins the two states.", "r²SCAN+rVV10": 11.1, "r²SCAN": 7.8, "PBEsol": 13.8, "LDA": 15.6, "HSE06": 6.1}, {"member": "Lu", "r²SCAN+rVV10": 29.3, "r²SCAN": 26.1, "PBEsol": 30.4, "LDA": 30.0, "HSE06": 24.2}]}, {"quantity": "the polarisation that reverses by the tetragonal structure, in μC/cm²", "methods_and_checks": ["DFT, from structures that the learned potential PET-MAD proposed. Each semilocal functional has its own relaxations, and any other method is a single point on those of r²SCAN+rVV10. The nearest checks against measurements follow, for r²SCAN+rVV10. The polarisation by the tetragonal route, against spontaneous ones inferred from Y-doped HfO2 films: 12% off on 3 values (mark 20%). This met our marks. That polarisation, against √3 times the remanent one of (111) HfO2 films with Ce, Y or Zr: 2.1 times as large on 5 values (mark 20%); the changes are 46% off; 2 of 2 go the right way. This missed our marks. A remanent value counts only the part of a film that is polar and switches."], "members": [{"member": "Al", "note": "No value, as the reversed state relaxed to a structure nearer to the tetragonal phase."}, {"member": "Ga", "note": "No value, as the reversed state distorted past our own limits for counting it as that phase, or changed its variant."}, {"member": "In", "r²SCAN+rVV10": 52.7, "r²SCAN": 49.7, "PBEsol": 53.0, "LDA": 55.7}, {"member": "Sc", "r²SCAN+rVV10": 54.1, "r²SCAN": 51.8, "PBEsol": 54.9, "LDA": 57.3}, {"member": "Y", "r²SCAN+rVV10": 52.2, "r²SCAN": 49.7, "PBEsol": 53.0, "LDA": 55.3}, {"member": "La", "note": "Its own record lists a doubt. The cell that is listed as the polar phase is strongly distorted, and lies 39% of the way to the tetragonal phase.", "r²SCAN": 33.4, "LDA": 45.6}, {"member": "Gd", "r²SCAN+rVV10": 52.0, "r²SCAN": 48.9, "PBEsol": 52.7, "LDA": 55.0}, {"member": "Lu", "r²SCAN+rVV10": 53.4, "r²SCAN": 51.1, "PBEsol": 54.1, "LDA": 56.5}]}, {"quantity": "the polarisation that reverses across the cation planes, in μC/cm²", "methods_and_checks": ["DFT, from structures that the learned potential PET-MAD proposed. Each semilocal functional has its own relaxations, and any other method is a single point on those of r²SCAN+rVV10. The nearest checks against measurements follow, for r²SCAN+rVV10. The polarisation by the tetragonal route, against spontaneous ones inferred from Y-doped HfO2 films: 12% off on 3 values (mark 20%). This met our marks. That polarisation, against √3 times the remanent one of (111) HfO2 films with Ce, Y or Zr: 2.1 times as large on 5 values (mark 20%); the changes are 46% off; 2 of 2 go the right way. This missed our marks. A remanent value counts only the part of a film that is polar and switches."], "members": [{"member": "Al", "note": "No value, as the reversed state relaxed to a structure nearer to the tetragonal phase."}, {"member": "Ga", "note": "No value, as the reversed state relaxed to a structure nearer to the tetragonal phase."}, {"member": "In", "r²SCAN+rVV10": 67.6, "r²SCAN": 69.8, "PBEsol": 67.6, "LDA": 67.0}, {"member": "Sc", "r²SCAN+rVV10": 67.4, "r²SCAN": 68.9, "PBEsol": 67.0, "LDA": 66.6}, {"member": "Y", "r²SCAN+rVV10": 67.2, "r²SCAN": 69.0, "PBEsol": 67.0, "LDA": 66.6}, {"member": "La", "note": "No value, as the reversed state relaxed to a structure nearer to the tetragonal phase."}, {"member": "Gd", "r²SCAN+rVV10": 66.8, "r²SCAN": 69.1, "PBEsol": 66.7, "LDA": 66.3}, {"member": "Lu", "r²SCAN+rVV10": 66.7, "r²SCAN": 68.3, "PBEsol": 66.5, "LDA": 66.1}], "agreement": {"margin": 0.3, "all methods": {"on_each_member's_sign": {"agree": 5, "disagree": 0}, "on_each_pair's_order": {"agree": 5, "disagree": 0, "too_close_to_tell": 5}}, "r²SCAN against r²SCAN+rVV10": {"on_each_member's_sign": {"agree": 5, "disagree": 0}, "on_each_pair's_order": {"agree": 5, "disagree": 0, "too_close_to_tell": 5}, "mean_difference": 1.88, "mean_absolute_difference_as_percent_of_the_mean_size": 2.8, "mean_absolute_difference_in_changes_between_members_as_percent_of_their_mean_size": 91.7}, "PBEsol against r²SCAN+rVV10": {"on_each_member's_sign": {"agree": 5, "disagree": 0}, "on_each_pair's_order": {"agree": 5, "disagree": 0, "too_close_to_tell": 5}, "mean_difference": -0.18, "mean_absolute_difference_as_percent_of_the_mean_size": 0.3, "mean_absolute_difference_in_changes_between_members_as_percent_of_their_mean_size": 37.5}, "LDA against r²SCAN+rVV10": {"on_each_member's_sign": {"agree": 5, "disagree": 0}, "on_each_pair's_order": {"agree": 5, "disagree": 0, "too_close_to_tell": 5}, "mean_difference": -0.62, "mean_absolute_difference_as_percent_of_the_mean_size": 0.9, "mean_absolute_difference_in_changes_between_members_as_percent_of_their_mean_size": 25.0}}}]}